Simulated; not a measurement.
{"formula": "KI", "space_group": "Fm-3m", "property": "relaxed structure and ground state", "method": {"name": "PBEsol", "program": "VASP 6.6.1", "in_general": "The crystal is relaxed with density functional theory in VASP, a plane-wave PAW code, using PBEsol, a GGA functional, with spin. DFT starts from a learned potential's guess (PET-MAD or PET-OMat) where that lies near the starting structure, and from the starting structure too where the guess goes far. A few collinear magnetic orders are tried wherever a moment survives, and the relaxation keeps the starting symmetry unless such an order lowers it. All this is at 0 K, for perfectly ordered crystals, without zero-point energy, spin–orbit coupling, a Hubbard U or long-range dispersion forces. VASP gives the energies, forces and stresses, and our own optimiser moves the atoms and the cell, with the stress corrected for the finite cutoff.", "caveats": ["Spin–orbit coupling, which is left out, may narrow this gap. In our tests on 207 iodides, pooled over methods from PBE and r²SCAN to hybrids and G₀W₀, it took 0.2 eV off the gap in the median, and up to 0.5."]}, "structure": {"cell": {"a": 7.005}, "sites": [["K", "4a", 0, 0, 0], ["I", "4b", 0.5, 0.5, 0.5]], "relaxed_in": "PBEsol", "starting_structure": "a measured one from the Crystallography Open Database", "before_relaxation": {"space_group": "Fm-3m", "cell": {"a": 7.049}, "sites": [["K", "4a", 0, 0, 0], ["I", "4b", 0.5, 0.5, 0.5]]}}, "values": {"volume_Å3_per_atom": 42.97, "density_g_per_cm3": 3.21, "formation_energy_eV_per_atom": -1.467, "band_gap_eV": 3.87, "least_direct_gap_eV": 3.87, "magnetic_order": "none"}, "measured": ["Measured at an unlisted temperature: a = 7.066 Å (Wyckoff, Crystal Structures, volume 1, 1963; COD 9008654). The relaxed volume is 2.6% smaller.", "The calculation began from the structure of COD 9009735 (the Crystallography Open Database).", "That cell is probably in kX units, and so 0.2% too short, which makes its volume 0.6% too small."], "notes_on_the_results": {"notes": ["Relaxed KI: space group Fm-3m, 2 atoms in the primitive cell, 42.97 Å³ per atom, 3.21 g/cm³", "Neighbours: K has 6 I at 3.50 Å [KI₆ octahedron]. I has 6 K at 3.50 Å.", "Formation energy: −1.467 eV per atom, from bcc K (space group Im-3m) and solid I₂ (space group Cmce).", "Magnetism: no moments survive from a start with parallel spins.", "Band gap (PBEsol): 3.87 eV, direct, at Γ. Spin–orbit coupling, which is left out, may narrow this gap. In our tests on 207 iodides, pooled over methods from PBE and r²SCAN to hybrids and G₀W₀, it took 0.2 eV off the gap in the median, and up to 0.5."]}, "run_times": {"this_calculation": ["VASP, PBEsol single point (2 atoms, 4×4×4 k-mesh, spin-polarised, light settings): 9 s on 16 vCPUs (Intel Xeon).", "The learned potential PET-OMat, finite-difference Hessian to precondition DFT's relaxation, 2 runs (2 atoms): 10 to 12 s each on 4 vCPUs (AMD EPYC).", "VASP, PBEsol relaxation, 2 runs (2 atoms, 3 steps): 17 s (4×4×4 k-mesh) and 24 s (6×6×6 k-mesh) on 16 vCPUs.", "VASP, PBEsol single point with band energies (2 atoms, 5×5×5 k-mesh, bands at 49 k-points): 10 s on 16 vCPUs (AMD EPYC).", "Together these used 17 vCPU-minutes."]}}